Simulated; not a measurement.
{"formula": "ErAu2", "space_group": "I4/mmm", "property": "an error bar on a formation energy", "method": {"name": "BEEF-vdW's ensemble, starting from the crystal as relaxed in r²SCAN", "program": "VASP 6.6.1", "settings": {"compare": "elements"}, "run_in": "BEEF-vdW", "as_run": ["Energies in BEEF-vdW, by VASP. Each spread is one standard deviation over its ensemble of functionals, with the structures and densities held.", "The crystal was relaxed again in BEEF-vdW, and its volume grew by 5.1%."], "by_quantity": ["formation energy: BEEF-vdW, with its ensemble's spread"], "in_general": "The crystal, its elements and competing phases are relaxed in BEEF-vdW, a trained functional with an ensemble of variants (Wellendorff et al., 2012). Of our 124 nonmagnetic compounds, 65% had a measured enthalpy within one spread. BEEF-vdW's formation enthalpies were 0.18 eV per atom too shallow for insulators, 0.12 for carbides, nitrides and borides, and about right for intermetallics. The spread misses errors that all variants share, as in NiO. VASP gives the energies, their parts, forces and stresses, and ASE makes the ensemble's members from the parts. Our own scripts step the structures to their minima, take differences between phases, and work out the members' spread and shares.", "caveats": ["Our PAW files hold the 4f electrons of Er in the core, as those of a trivalent ion, so its 4f moments and levels are left out unless a method treats that shell by name."]}, "notes": ["Energies in BEEF-vdW, by VASP. Each spread is one standard deviation over its ensemble of functionals, with the structures and densities held.", "It wasn't set against any competing phase."], "structure": {"cell": {"a": 3.686, "c": 8.933}, "sites": [["Er", "2a", 0, 0, 0], ["Au", "4e", 0, 0, 0.3354]], "relaxed_in": "r²SCAN", "starting_structure": "a measured one from the Crystallography Open Database"}, "values": {"formation_energy_in_BEEF-vdW_in_eV_per_atom": -0.858, "spread_of_the_formation_energy_over_BEEF-vdW's_ensemble_in_eV_per_atom": 0.13}, "notes_on_the_results": {"notes": ["The crystal was relaxed again in BEEF-vdW, and its volume grew by 5.1%.", "Formation energy: −0.858 eV per atom, with a spread of 0.130, from hcp Er (space group P6_3/mmc) and fcc Au (space group Fm-3m)."], "on_the_method": {"uncertainty_of_the_calculation": {"formation energy": "0.13 eV per atom"}}}, "run_times": {"this_calculation": ["VASP, BEEF-vdW single point (3 atoms, 75 k-points, light settings): 11 s on 16 vCPUs (Intel Xeon).", "The learned potential PET-OMat, finite-difference Hessian to precondition DFT's relaxation, 2 runs (3 atoms): 8 s each on 4 vCPUs (Intel Xeon).", "VASP, BEEF-vdW relaxation, 2 runs (3 atoms): 63 s (400 k-points, 4 steps) and 2.9 min (1,600 k-points, 3 steps) on 16 vCPUs.", "VASP, BEEF-vdW single point with its error ensemble, 3 runs: from 13 s (1 atom, 18×18×18 k-mesh) to 56 s (3 atoms, 1,600 k-points) on 16 vCPUs (AMD EPYC), summing to 1.7 min.", "Together these used 94 vCPU-minutes."]}}